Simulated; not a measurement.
{"formula": "C2H10CdCl4N2", "space_group": "P2_1/c", "property": "lattice thermal conductivity", "of": {"temperature_K": 600}, "method": {"name": "the phonons' Boltzmann equation with three-phonon, four-phonon and isotope scattering, and wave-like tunnelling between branches, on forces from r²SCAN+rVV10", "program": "The DFT code, phono3py 4.13 and FourPhonon 1.3, with our own scripts for the force constants", "known_error": "In our tests near 300 K, some in PBEsol, crystals that were too anharmonic for this method or had imaginary modes came out at 0.3 to 4 times the measured value."}, "notes": ["An element's sites are numbered in the order in which the structure lists them.", "Wavevectors q are in the reciprocal axes of the conventional cell.", "The remaining notes are on the crystal's structure and ground state.", "The gap in r²SCAN+rVV10 is typically 20 to 30% too narrow, by our tests."], "caution": "Some of these results are doubtful; see the notes after them.", "values": {"conductivity_W_per_m_K": null}, "structure": {"cell": {"a": 8.602, "b": 7.313, "c": 7.235, "beta": 92.7}, "sites": [["N", "4e", 0.2823, 0.0192, 0.4725], ["H", "4e", 0.1923, 0.55, 0.0321], ["H", "4e", 0.2698, 0.4933, 0.8302], ["H", "4e", 0.2714, 0.1575, 0.5016], ["H", "4e", 0.4392, 0.6979, 0.0125], ["H", "4e", 0.4401, 0.535, 0.1944], ["Cd", "2a", 0, 0, 0], ["C", "4e", 0.4349, 0.5521, 0.0443], ["Cl", "4e", 0.0397, 0.7029, 0.2041], ["Cl", "4e", 0.2967, 0.0498, 0.0296]], "relaxed_in": "r²SCAN+rVV10", "starting_structure": "a measured one from the Crystallography Open Database"}, "ground_state": {"method": "r²SCAN+rVV10", "program": "dft", "energy_above_hull_meV_per_atom": 59, "magnetic_order": "none"}, "notes_on_the_results": {"notes": ["The conductivity isn't settled, since at 600 K the calculated widths of its phonons are on average 56.0% of their frequencies, counting none as over 100%, and we trust this perturbation theory only up to 8%. Without four-phonon scattering, whose calculated rates are unsure once they are so high, the mean width would be 10.0%. The fitted force constants give no imaginary phonon.", "Much of the heat would pass by tunnelling between modes, which this method overestimates in a crystal of weakly bound layers, chains or molecules. The solution itself came to 2.61 W/(m K), as a mean over directions. That and the figures below may be far off, and count as no values. In our tests, crystals that were too anharmonic mostly came out at 0.4 to 0.9 times their measured conductivities, but CuI at 4 times. The force constants were fitted to the forces in 70 randomly displaced supercells, with Born charges found by perturbation theory with r²SCAN.", "By direction, the solution came to 1.30 W/(m K) along a, 3.22 along b and 3.34 along c. The lowest isn't settled, since much of it is tunnelling between modes, which this method overestimates across weakly bound layers or chains.", "The heat capacity is 2.17 MJ/(m³ K). In displacements as large as classical thermal motion's, the cubic forces are 21% of the harmonic ones. The strongest bonds set that figure, which says little of a loosely held atom. Over all the modes, most of which carry little heat, the phonons' widths are on average 56.0% of their frequencies, and would be 10.0% without four-phonon scattering. Four-phonon collisions make 48% of the scattering of those that carry the heat.", "Half of the heat is carried by phonons below 35 cm⁻¹, and nine tenths below 181, in a spectrum that reaches 3226 and whose widest gap runs from 1647 to 3039. Half is carried by free paths of over 1.6 nm, in modes that hold 0.45% of the heat capacity. Half is carried by phonons that are faster than 1.8 km/s, and half by those that live longer than 0.75 ps. These medians follow whichever modes still carry the heat, so more scattering can raise them.", "By frequency, in steps of 25 cm⁻¹ from zero, the shares of the heat are 27, 41, 12, 4, 1, 2, 2, 2, 2 and 3%, with 3% above 250. By branch, counted from the lowest at each wavevector, the first 6 carry 15, 34, 23, 2, 1 and 1%, and the other 108 together 24%.", "These are the 8 modes with the largest shares of the heat on this mesh of 125 wavevectors, each with its number of equivalent wavevectors, its frequency, speed and lifetime, and their joint share: branch 2 at q = (1/5, 0, 0), ×2, 15 cm⁻¹, 1.9 km/s, 7.0 ps, 7.3%; branch 3 at q = (1/5, 0, 0), ×2, 30 cm⁻¹, 3.5 km/s, 1.5 ps, 5.5%; branch 3 at q = (0, 0, 1/5), ×2, 38 cm⁻¹, 3.9 km/s, 0.85 ps, 4.9%; branch 2 at q = (0, 1/5, 1/5), ×4, 27 cm⁻¹, 1.9 km/s, 2.0 ps, 4.4%; branch 2 at q = (0, 0, 1/5), ×2, 20 cm⁻¹, 2.0 km/s, 2.8 ps, 4.1%; branch 3 at q = (0, 1/5, 1/5), ×4, 52 cm⁻¹, 2.9 km/s, 0.75 ps, 3.8%; branch 2 at q = (1/5, 0, −1/5), ×2, 24 cm⁻¹, 2.0 km/s, 2.5 ps, 3.1%; branch 1 at q = (0, 1/5, 0), ×2, 18 cm⁻¹, 1.8 km/s, 2.5 ps, 3.0%. The modes nearest Γ also stand for the longer waves that the mesh misses, so their shares, and those of the lowest frequencies, depend on the mesh. The four-phonon rates are sampled at random, so the lifetime and share of a mode that is scattered mostly that way can be far off.", "It would be 5% higher without four-phonon scattering, the same with one isotope of each element, and the same by relaxation times. Tunnelling between modes gives 97% of it, or 2.5 W/(m K), which is left out of the shares of the heat above. In grains of 100 nm, whose walls scatter every phonon, it is 2.61 W/(m K), or 100% as much. That includes 2.5 W/(m K) of tunnelling, which was calculated again with the walls' scattering added to the modes' widths. Of the heat in those grains, tunnelling aside, half is carried below 36 cm⁻¹ and nine tenths below 186, and the lowest three branches carry 71%. Tunnelling isn't calculated again for the mean values without four-phonon scattering and with one isotope of each element, but is held at 2.5 W/(m K).", "By the fitted force constants, the lowest optical mode at Γ is 58 cm⁻¹, with 47% of its kinetic energy on Cl (24% on Cl2 and 23% on Cl1), 17% on Cd, 16% on C and 14% on N; and the lowest mode of the waves that double the cell, at q = (1/2, 0, 0), is 27 cm⁻¹, moving the atoms mostly along c, with 48% of its kinetic energy on Cd and 43% on Cl (27% on Cl1 and 15% on Cl2). Under 40 cm⁻¹ the fit can be off by tens of cm⁻¹, and can hide a weak instability. A mode can be low because its atoms are heavy, so these shares needn't show which atom is held most loosely.", "At 600 K its phonons are strongly damped. Heat then also shifts their frequencies, which is left out, and can change the value by a third or more. The widths and the four-phonon share may be too high, and the conductivity too low, since the crystal has stiff bonds, with phonons up to 3226 cm⁻¹, and where such bonds swing, as in a molecular ion, this method can overstate four-phonon scattering. Hydrogen's zero-point motion is large, and its effect on the force constants is left out. In our test, r²SCAN gave LiH 1.5 times its measured conductivity, and NaH 3 times a pressed pellet's.", "A separate calculation of its harmonic spectrum, by frozen waves, found no imaginary mode at its own wavevectors."]}, "run_times": {"this_property": ["Drawing of randomly displaced supercells: 6 s on 4 vCPUs (AMD EPYC).", "r²SCAN+rVV10 single point, 74 runs: from 8 s (152 atoms, 2 k-points) to 27 s (190 atoms, 4 k-points) on 16 vCPUs (AMD EPYC), summing to 18 min.", "r²SCAN DFPT permittivity and Born charges with their ground state (38 atoms, 24 k-points, further k-points of its own for the field's response): 20 s on 16 vCPUs (AMD EPYC).", "phono3py and FourPhonon, phonon Boltzmann transport with three-phonon scattering and randomly sampled four-phonon processes, after a fit of force constants to given forces (38 atoms, 125 three-phonon q-points): 14 min on 16 vCPUs (AMD EPYC).", "Together these used 8.7 vCPU-hours."]}}